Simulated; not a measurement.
{"formula": "Sr3Pt7Cu2", "space_group": "R-3m", "property": "electric field gradients and quadrupole couplings", "method": {"name": "r²SCAN", "program": "dft", "known_error": "These runs use's own PAW data, which differ from the ground state's."}, "notes": ["The gradients are for atoms at rest. Vzz is the tensor's principal value of largest size. A coupling is the size of eQVzz/h, for the isotope's tabulated quadrupole moment Q (Stone, IAEA, INDC(NDS)-0833, 2021). A site's number counts its element's sites in the structure's order.", "Spin–orbit coupling is left out, which can move the gradients at and beside Pt. In our tests it moved some heavy elements' by next to nothing, and Bi's in Bi₂Se₃ by over half."], "caution": "Some of these results are doubtful; see the notes after them.", "values": {"sites": {"Sr1": {"Vzz_1e21_V_per_m2": 4.67, "asymmetry": 0.0, "isotope": "87Sr", "quadrupole_coupling_size_MHz": 34.5, "highest_NQR_line_MHz": 5.74}, "Sr2": {"Vzz_1e21_V_per_m2": -0.13, "asymmetry": 0.0, "isotope": "87Sr", "quadrupole_coupling_size_MHz": 0.938, "highest_NQR_line_MHz": 0.156}, "Pt1": {"Vzz_1e21_V_per_m2": -26.5, "asymmetry": 0.0, "Vzz_axis": "along c"}, "Pt2": {"Vzz_1e21_V_per_m2": -26.8, "asymmetry": 0.48, "Vzz_axis": "at 43° to its shortest bond (to Cu)"}, "Cu": {"Vzz_1e21_V_per_m2": -5.01, "asymmetry": 0.0, "isotope": "63Cu", "quadrupole_coupling_size_MHz": 26.6, "highest_NQR_line_MHz": 13.3}}}, "structure": {"cell": {"a": 5.479, "c": 25.862}, "sites": [["Sr", "3a", 0, 0, 0], ["Sr", "6c", 0, 0, 0.141], ["Pt", "3b", 0, 0, 0.5], ["Pt", "18h", 0.166, 0.834, 0.254], ["Cu", "6c", 0, 0, 0.333]], "relaxed_in": "r²SCAN", "starting_structure": "a calculated one from the Alexandria database"}, "ground_state": {"method": "r²SCAN", "program": "dft", "energy_above_hull_meV_per_atom": 2, "magnetic_order": "none"}, "notes_on_the_results": {"notes": ["By Löwdin's projections in the DFT code, Pt1's d orbitals hold 9.05 electrons, and dxy + dx²−y² − (dxz + dyz)/2 − dz² is +0.16, with z along the axis of Vzz; Pt2's d orbitals hold 9.08 electrons, and dxy + dx²−y² − (dxz + dyz)/2 − dz² is +0.17, with z along the axis of Vzz. These counts move charge from anions to cations, so they compare only between sites with like neighbours, and to about 0.03 electron. A positive imbalance makes Vzz more positive, but uneven p orbitals, which aren't counted, often outweigh it.", "The gradient at Pt1 and Pt2 is what is left of large parts that cancel.", "At Sr1, Sr2 and Cu, a coarser mesh of k-points may change the gradient by up to a quarter, or by 0.04 × 10²¹ V/m² where it is small.", "We haven't compared a gradient at Pt1 and Pt2 with measurement, so the known error doesn't cover it."]}, "run_times": {"this_property": ["r²SCAN single point with electric field gradients (12 atoms, 864 k-points): 62 s on 4 vCPUs (Intel Xeon).", "r²SCAN single point with electric field gradients on a coarser k-mesh as a check (12 atoms, 500 k-points): 48 s on 4 vCPUs (Intel Xeon).", "r²SCAN single point (12 atoms, 500 k-points): 41 s on 4 vCPUs (AMD EPYC).", "Together these used 10 vCPU-minutes."]}}